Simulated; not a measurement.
{"series": "A radical breaks one of a surface atom's bonds (the etchant: Br; the atom's end groups: Cl₂; the atom's bonds to the solid: 2; the atom that the radical attacks: the reacting one; the earlier steps: 1 × Cl₂; the kind of bond: one to the solid)", "what_changes": "the surface and its site", "about": "These values are gathered from the members' own records, and the series may have further members that aren't given here. A pair of members is compared in the methods that have both. The methods disagree on it if two put it in opposite orders, each by more than any stated margin, and it's otherwise too close to tell if one is within that margin. Signs are counted likewise. A percentage is null where the mean size is within the margin. Agreement between methods doesn't show that they're right.", "quantities": [{"quantity": "the adsorption energy, in eV", "methods_and_checks": ["Plane-wave PAW DFT on slabs in the DFT code, with no zero-point terms. A learned potential proposed the structures, r²SCAN+rVV10 converged them, and any other method is a single point on those. For five abstractions of H from silanes and germane by H or Br atoms in the gas, whose measured activation energies are 0.03 to 0.22 eV, r²SCAN+rVV10 and HSE06-D3(BJ) gave no barrier, and CCSD(T) on r²SCAN+rVV10's paths was 67% too low, so all missed our mark. The highest step of one atom's removal didn't predict the measured activation energies of eight whole etches of Si and SiO₂, and missed our mark. Three of those, all by halogens or their atoms, had a stage for which no path to a stable product was found, and the other five were off by 0.8 eV on average (about 80%). RPBE has no dispersion term, so can put a state that dispersion binds, as it does a large adsorbed molecule, far too high. The methods' agreement is therefore also counted without it. A value “on a cluster” is a hybrid's on the slab, corrected to the named method on a cluster that is cut from it, and so isn't independent of that hybrid's."], "members": [{"member": "Ge(100)-(2×1), with one Cl on each dimer atom; site 1; (*Ge)₂GeCl₂; bond to *Ge (a back bond)", "note": "Its own record lists a doubt. One of its states has partly filled levels, and so no true spin state. Its layer is crowded, and the value includes that strain or its relief.", "r²SCAN+rVV10": -0.27, "HSE06-D3(BJ)": -0.24, "rev-vdW-DF2": -0.34, "RPBE": -0.04, "ωB97M-V on a cluster": -0.21}, {"member": "Si(100)-(2×1), with one Cl on each dimer atom; site 1; (*Si)₂SiCl₂; bond to *Si (a back bond)", "note": "Its own record lists a doubt. Its layer is crowded, and the value includes that strain or its relief.", "r²SCAN+rVV10": -0.36, "HSE06-D3(BJ)": -0.29, "rev-vdW-DF2": -0.45, "RPBE": -0.19, "ωB97M-V on a cluster": -0.11}], "agreement": {"margin": 0.03, "all methods but RPBE and ωB97M-V on a cluster": {"on_each_member's_sign": {"agree": 2, "disagree": 0}, "on_each_pair's_order": {"agree": 1, "disagree": 0}}, "all methods": {"on_each_member's_sign": {"agree": 2, "disagree": 0}, "on_each_pair's_order": {"agree": 0, "disagree": 1}}, "HSE06-D3(BJ) against r²SCAN+rVV10": {"on_each_member's_sign": {"agree": 2, "disagree": 0}, "on_each_pair's_order": {"agree": 1, "disagree": 0}, "mean_difference": 0.05, "mean_absolute_difference_as_percent_of_the_mean_size": 15.9, "mean_absolute_difference_in_changes_between_members_as_percent_of_their_mean_size": 44.4}, "rev-vdW-DF2 against r²SCAN+rVV10": {"on_each_member's_sign": {"agree": 2, "disagree": 0}, "on_each_pair's_order": {"agree": 1, "disagree": 0}, "mean_difference": -0.08, "mean_absolute_difference_as_percent_of_the_mean_size": 25.4, "mean_absolute_difference_in_changes_between_members_as_percent_of_their_mean_size": 22.2}, "RPBE against r²SCAN+rVV10": {"on_each_member's_sign": {"agree": 2, "disagree": 0}, "on_each_pair's_order": {"agree": 1, "disagree": 0}, "mean_difference": 0.2, "mean_absolute_difference_as_percent_of_the_mean_size": 63.5, "mean_absolute_difference_in_changes_between_members_as_percent_of_their_mean_size": 66.7}, "ωB97M-V on a cluster against r²SCAN+rVV10": {"on_each_member's_sign": {"agree": 2, "disagree": 0}, "on_each_pair's_order": {"agree": 0, "disagree": 1}, "mean_difference": 0.155, "mean_absolute_difference_as_percent_of_the_mean_size": 49.2, "mean_absolute_difference_in_changes_between_members_as_percent_of_their_mean_size": 211.1}}}, {"quantity": "the reaction energy, in eV", "methods_and_checks": ["Plane-wave PAW DFT on slabs in the DFT code, with no zero-point terms. A learned potential proposed the structures, r²SCAN+rVV10 converged them, and any other method is a single point on those. For five abstractions of H from silanes and germane by H or Br atoms in the gas, whose measured activation energies are 0.03 to 0.22 eV, r²SCAN+rVV10 and HSE06-D3(BJ) gave no barrier, and CCSD(T) on r²SCAN+rVV10's paths was 67% too low, so all missed our mark. The highest step of one atom's removal didn't predict the measured activation energies of eight whole etches of Si and SiO₂, and missed our mark. Three of those, all by halogens or their atoms, had a stage for which no path to a stable product was found, and the other five were off by 0.8 eV on average (about 80%). RPBE has no dispersion term, so can put a state that dispersion binds, as it does a large adsorbed molecule, far too high. The methods' agreement is therefore also counted without it. A value “on a cluster” is a hybrid's on the slab, corrected to the named method on a cluster that is cut from it, and so isn't independent of that hybrid's."], "members": [{"member": "Ge(100)-(2×1), with one Cl on each dimer atom; site 1; (*Ge)₂GeCl₂; bond to *Ge (a back bond)", "note": "Its own record lists a doubt. One of its states has partly filled levels, and so no true spin state. Its layer is crowded, and the value includes that strain or its relief.", "r²SCAN+rVV10": -1.8, "HSE06-D3(BJ)": -1.75, "rev-vdW-DF2": -1.72, "RPBE": -1.11}, {"member": "Si(100)-(2×1), with one Cl on each dimer atom; site 1; (*Si)₂SiCl₂; bond to *Si (a back bond)", "note": "Its own record lists a doubt. Its layer is crowded, and the value includes that strain or its relief.", "r²SCAN+rVV10": -1.93, "HSE06-D3(BJ)": -1.91, "rev-vdW-DF2": -1.76, "RPBE": -1.09, "ωB97M-V on a cluster": -1.79}], "agreement": {"margin": 0.03, "all methods but RPBE and ωB97M-V on a cluster": {"on_each_member's_sign": {"agree": 2, "disagree": 0}, "on_each_pair's_order": {"agree": 1, "disagree": 0}}, "all methods": {"on_each_member's_sign": {"agree": 2, "disagree": 0}, "on_each_pair's_order": {"agree": 0, "disagree": 0, "too_close_to_tell": 1}}, "HSE06-D3(BJ) against r²SCAN+rVV10": {"on_each_member's_sign": {"agree": 2, "disagree": 0}, "on_each_pair's_order": {"agree": 1, "disagree": 0}, "mean_difference": 0.035, "mean_absolute_difference_as_percent_of_the_mean_size": 1.9, "mean_absolute_difference_in_changes_between_members_as_percent_of_their_mean_size": 23.1}, "rev-vdW-DF2 against r²SCAN+rVV10": {"on_each_member's_sign": {"agree": 2, "disagree": 0}, "on_each_pair's_order": {"agree": 1, "disagree": 0}, "mean_difference": 0.125, "mean_absolute_difference_as_percent_of_the_mean_size": 6.7, "mean_absolute_difference_in_changes_between_members_as_percent_of_their_mean_size": 69.2}, "RPBE against r²SCAN+rVV10": {"on_each_member's_sign": {"agree": 2, "disagree": 0}, "on_each_pair's_order": {"agree": 0, "disagree": 0, "too_close_to_tell": 1}, "mean_difference": 0.765, "mean_absolute_difference_as_percent_of_the_mean_size": 41.0, "mean_absolute_difference_in_changes_between_members_as_percent_of_their_mean_size": 115.4}}}]}